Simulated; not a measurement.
{"formula": "Pd3Pt", "space_group": "Pm-3m", "property": "Bader charges", "method": {"name": "r²SCAN, with Bader's analysis of the density", "program": "our DFT code", "known_error": "In our tests on over 100 crystals, our DFT code's and VASP's mean charges of an element differed by 0.01 e in the median, and by about 0.3 e at most, in perchlorates, where our DFT code's match a calculation with all the electrons."}, "notes": ["A Bader charge is not an oxidation state: in a salt it's usually smaller, and in an alloy it also counts how the atoms share the space.", "Our own script averages the atoms' charges, and gives any maximum of the density on a bond between two like atoms of a non-metal or metalloid to those atoms.", "Electrons between the atoms, as in an electride, count as an atom's unless the density has a maximum there.", "The values leave out spin–orbit coupling.", "The remaining notes are on the crystal's structure and ground state.", "The magnetic orders were compared without spin–orbit coupling, which is strong on Pt, and can change which is lowest."], "caution": "The crystal's structure or ground state is in some doubt; see the notes after the results.", "values": {"mean_charges_e": {"Pd": 0.08, "Pt": -0.23}, "mean_basin_volumes_Å3": {"Pd": 14.4, "Pt": 16.9}}, "structure": {"cell": {"a": 3.916}, "sites": [["Pd", "3c", 0, 0.5, 0.5], ["Pt", "1a", 0, 0, 0]], "relaxed_in": "r²SCAN", "starting_structure": "a calculated one from the Alexandria database"}, "ground_state": {"method": "r²SCAN", "program": "our DFT code", "energy_above_hull_meV_per_atom": 4, "magnetic_order": "ferromagnetic"}, "notes_on_the_results": {"notes": ["The remaining notes are on the crystal's structure and ground state.", "DFT often gives a metal weak moments that the real one lacks, so this one's may not be real.", "Spin–orbit coupling takes the ground state's largest spin moment from 0.42 to 0.27 μB."]}, "run_times": {"this_property": ["Our DFT code, r²SCAN single point with Bader charges (4 atoms, 3,456 k-points, spin-polarised): 31 s on 4 vCPUs (AMD EPYC)."]}}